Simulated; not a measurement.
{"property": "XPS core-level shifts at a defect", "host": "Hf₀.₅Zr₀.₅O₂ in hafnia's polar orthorhombic form, with Hf and Zr in alternate (001) planes", "formula": "HfZrO4", "space_group": "Pc", "defect": "Y on a site of Hf next to an interstitial H", "symbol": "Y_Hf–H_i(-2)", "charge": -2, "series": ["Core-level shifts of Y in Hf₀.₅Zr₀.₅O₂ in hafnia's polar orthorhombic form, with Hf and Zr in alternate (001) planes", "Core-level shifts of the host's atoms around a guest on a site of Hf next to an interstitial H in Hf₀.₅Zr₀.₅O₂ in hafnia's polar orthorhombic form, with Hf and Zr in alternate (001) planes"], "method": "Every value is calculated by DFT, and not measured, in the plane-wave PAW program VASP 6.6.1. The cell has 144 sites, on a lattice from r²SCAN in our DFT code, with one mean-value k-point, a cutoff of 410 eV and the PAW files H, Hf_sv_GW, O, Y_sv and Zr_sv. The start is the lowest state of this charge in an earlier search of many sites, shapes and spins, in r²SCAN and HSE06. Its relaxation is in the meta-GGA r²SCAN, as a closed shell. That state's bonds, charges and core levels are used to choose at most three atoms, within 5.5 Å of the defect. On that structure, r²SCAN, the screened hybrid HSE06 and the GGA PBEsol give each one's binding energy as the difference of two total energies (ΔSCF), without and with a whole core hole. Its electron leaves the cell, the valence electrons relax, and the atoms and the other core electrons are held. The hole has no spin, and there is no spin–orbit coupling. Such an energy holds a constant of the PAW file, so only its shift is given, from a reference in the same supercell. Our own code aligns each cell with the perfect one by its far atoms' core levels, and takes out the potential of a charged defect's images, as Kumagai and Oba's point charges (Phys. Rev. B 89, 195205) in the crystal's calculated static permittivity. Bader charges are from critic2, with the smooth valence density summed in the whole density's basins, so they can differ from all-electron ones. The warm-ups start from neutral atoms' density, which in a charged cell draws a harmless warning from VASP's mixer (BRMIX).", "definitions": "A positive shift is to a higher binding energy. It's that between two peaks of one sample, with one Fermi level, in the limit of few defects. A defect that moves the Fermi level also moves all the peaks together, which isn't counted. A charged defect's own potential is counted, with no screening by free carriers or by a nearby defect of the other sign. The initial-state part is from the Kohn–Sham core level in the ground state, and the screening part is the rest, which is negative where the electrons screen the hole better than at the reference. The final state is the one that an SCF with a closed shell reached, and there are no satellites, widths or intensities. Few atoms lie beside a dilute defect, so a shift doesn't show that its peak could be seen. A small v is a vacancy.", "lab_check": "This method missed its lab check, whose mark was a mean miss of 25%. On 36 shifts of a host's atom with one or two known bonds changed, r²SCAN's mean miss was 0.63 eV, or 56% of the measured shifts' mean size (59% in HSE06 and 52% in PBEsol). Of the 34 that were measured at 0.3 eV or more, it gave 33 the right sign and 1 almost no shift, but it gave the smaller shift of Si–H in silicon the wrong sign. All are lines of O, C, Si, Ge or As, so no metal's line was checked, and none was measured at a lone defect in a bulk crystal. They are of the same bond at a surface, at an interface or in a film, where its strain, screening and charge differ. Our shift was too large in 13 of the 14 where our defect was charged (mostly O–H), and too small in 15 of the 22 where it was neutral. On 6 shifts between two forms of a guest, mostly in heavily doped or implanted samples, r²SCAN's mean miss was 2.55 eV (89%), with every sign right. Most of that miss is from two shifts in SiO₂ between forms of opposite charge, which it made about 2.5 times too large.", "known_error": "In our tests in r²SCAN, a cell about twice as large moved 35 shifts at 16 charged defects by a mean 0.02 eV (1.5% of their mean size) and at most 0.08, and 12 shifts at 6 neutral ones by a mean 0.04 eV (6%) and at most 0.15, at a deep defect in silicon. A cutoff of 600 eV with harder PAW files for the light elements moved 20 shifts by a mean 0.01 eV (0.7%). Like atoms' core levels in the perfect cells differ by up to 0.04 eV, and mostly by under 0.01, so a shift of under 0.1 eV means little. Searching 61 defects again, with three times the random moves, found a lower state at 7 of their 183 stable charges (4%).", "notes": ["H has no core level.", "In our tests on a few gas molecules, this PAW file for Hf, with its frozen core, made Hf 4f shifts from the HfO₂ molecule's line about 0.3 eV (19%) larger than all-electron ΔSCF's in PySCF."], "lines": [{"line": "Y 3d", "atom": "Y2", "which": "the defect's own Y", "neighbours_in_r²SCAN": "7 O at 2.23 to 2.43 Å and 1 H at 2.38 Å", "Bader_charge_in_r²SCAN_e": 2.23, "against": "the line of Y_Hf(-1) in the same crystal", "shift_eV": {"r²SCAN": 0.11, "HSE06": 0.11, "PBEsol": 0.08}, "agreement_between_methods": "The three methods don't settle the sign, as at least one is within 0.1 eV of zero. They span 0.03 eV.", "parts_in_r²SCAN_eV": {"initial_state": 0.2, "screening": -0.09}, "alignment_and_images_included_in_r²SCAN_eV": -0.1, "reference_sites_in_r²SCAN": [{"neighbours": "7 O at 2.16 to 2.35 Å", "Bader_charge_e": 2.24}]}, {"line": "O 1s", "atom": "O5", "which": "the O whose bonds the defect changes most, or one of several such, which is on or near a site of its own, 2.2 Å from the nearest part of the defect", "neighbours_in_r²SCAN": "2 Zr at 2.08 to 2.32 Å, 1 Hf at 2.18 Å, 1 Y at 2.23 Å and 2 O at 2.42 to 2.44 Å", "Bader_charge_in_r²SCAN_e": -1.35, "against": "the line of O on the same kind of site in the perfect crystal", "shift_eV": {"r²SCAN": -0.45, "HSE06": -0.43, "PBEsol": -0.38}, "shift_from_the_mean_line_of_all_its_sites_eV": {"r²SCAN": -0.67, "HSE06": -0.67, "PBEsol": -0.61}, "agreement_between_methods": "The three methods agree on the sign. They span 0.07 eV, or 17% of their mean size.", "parts_in_r²SCAN_eV": {"initial_state": -0.4, "screening": -0.05}, "alignment_and_images_included_in_r²SCAN_eV": -0.28, "reference_sites_in_r²SCAN": [{"share": 0.25, "neighbours": "2 Hf at 2.12 to 2.24 Å and 2 Zr at 2.15 to 2.26 Å", "Bader_charge_e": -1.34, "shift_from_the_mean_eV": 0.21}, {"share": 0.25, "neighbours": "2 Hf at 2.13 to 2.25 Å and 2 Zr at 2.13 to 2.26 Å", "Bader_charge_e": -1.34, "shift_from_the_mean_eV": 0.23}, {"is_this_atom's": true, "share": 0.25, "neighbours": "2 Hf at 2.04 to 2.13 Å and 1 Zr at 2.17 Å", "Bader_charge_e": -1.32, "shift_from_the_mean_eV": -0.22}, {"share": 0.25, "neighbours": "2 Zr at 2.04 to 2.16 Å and 1 Hf at 2.13 Å", "Bader_charge_e": -1.32, "shift_from_the_mean_eV": -0.22}]}, {"line": "Hf 4f", "atom": "Hf4", "which": "the Hf whose bonds the defect changes most, or one of several such, which is on or near a site of its own, 2.1 Å from the nearest part of the defect", "neighbours_in_r²SCAN": "7 O at 2.08 to 2.37 Å and 1 H at 2.09 Å", "Bader_charge_in_r²SCAN_e": 2.6, "against": "the line of Hf in the perfect crystal", "shift_eV": {"r²SCAN": -0.31, "HSE06": -0.33, "PBEsol": -0.32}, "agreement_between_methods": "The three methods agree on the sign. They span 0.02 eV, or 6% of their mean size.", "parts_in_r²SCAN_eV": {"initial_state": -0.18, "screening": -0.13}, "alignment_and_images_included_in_r²SCAN_eV": -0.28, "reference_sites_in_r²SCAN": [{"neighbours": "7 O at 2.04 to 2.25 Å", "Bader_charge_e": 2.66}]}], "structure_in_r²SCAN": {"shape": "One H lies between the sites, with 1 Zr at 2.00 Å, 1 Hf at 2.09 Å, 5 O at 2.18 to 2.39 Å and 1 Y at 2.38 Å. One Y lies on a 7-fold site of Hf, with 7 O at 2.23 to 2.43 Å and 1 H at 2.38 Å. Those two atoms are 2.38 Å apart. Of the host's other atoms, these have drawn together: Zr–O from 3.23 to 2.32 Å.", "largest_force_eV_per_Å": 0.03, "triplet_above_the_closed_shell_at_this_structure_and_k_point_eV": 4.19, "nearest_and_most_shifted_atoms": {"columns": "atom, x, y and z (Å from the defect's middle), Bader charge (e), and initial-state shift (eV; Hf 4f, O 1s, Y 3d and Zr 3d) from its own site in the perfect crystal, or for one of the defect's own atoms from its reference", "rows": ["H1 -0.211 -1.147 0.229 -0.55 –", "Y2 0.212 1.147 -0.229 +2.23 +0.20", "Zr3 -0.075 -1.453 2.195 +2.59 -0.53", "Hf4 -2.228 -1.421 -0.233 +2.60 -0.18", "O5 -1.015 -0.166 -1.546 -1.35 -0.40", "O6 -1.204 2.306 1.044 -1.36 -0.46", "O7 -1.208 -2.980 1.022 -1.34 -0.38", "O8 2.023 0.156 -1.087 -1.34 -0.38", "O9 -1.891 -0.437 1.585 -1.32 -0.05", "O10 0.816 0.321 1.811 -1.33 -0.50", "O11 1.563 -2.472 0.977 -1.34 -0.16", "O12 1.386 2.665 -1.570 -1.36 -0.53", "O13 1.551 2.670 1.034 -1.35 -0.47", "O14 -1.384 2.405 -1.559 -1.33 -0.51", "O15 -1.260 -2.780 -1.545 -1.35 -0.11", "O16 1.313 -2.406 -1.579 -1.35 -0.29", "O17 -1.824 -0.409 -3.815 -1.30 -0.44"]}, "references": {"Y_Hf(-1)": "One Y lies on a 7-fold site of Hf, with 7 O at 2.16 to 2.35 Å."}, "primitive_cell_Å": ["0.0000 5.0511 0.0000", "-0.0077 0.0000 5.0781", "5.2654 0.0000 -0.0080"], "supercell_matrix": [[-2, 1, -1], [1, -2, -1], [-1, -2, 1]], "nearest_image_Å": 12.5}, "run_times": ["r²SCAN relaxation in VASP, with core levels and a triplet's single point, 2 runs (144 to 145 atoms): 928 to 1,128 s each on 16 vCPUs (AMD EPYC).", "r²SCAN relaxation of the perfect cell in VASP, with core levels (144 atoms): 748 s on 16 vCPUs (AMD EPYC).", "r²SCAN single point in VASP, and its Bader charges in critic2, 3 runs (144 to 145 atoms): 176 to 243 s each on 16 vCPUs (AMD EPYC, Intel Xeon).", "r²SCAN single points without a core hole and with each, in VASP, from a semilocal warm-up, 4 runs (144 to 145 atoms): 438 to 1,231 s each on 16 vCPUs (AMD EPYC).", "HSE06 single point without a core hole, in VASP, from a semilocal warm-up, 3 runs (144 to 145 atoms): 1,276 to 1,587 s each on 16 vCPUs (AMD EPYC).", "HSE06 single point with a core hole, in VASP, from a semilocal warm-up, 9 runs (144 to 145 atoms): 953 to 2,073 s each on 16 vCPUs (AMD EPYC, Intel Xeon).", "PBEsol single points without a core hole and with each, in VASP, from a semilocal warm-up, 4 runs (144 to 145 atoms): 208 to 1,097 s each on 16 vCPUs (AMD EPYC).", "PBEsol single point without a core hole, in VASP, from a semilocal warm-up (144 atoms): 122 s on 16 vCPUs (AMD EPYC)."]}